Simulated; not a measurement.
{"formula": "LaGeBO5", "space_group": "P3_1", "property": "relaxed structure and formation energy", "method": {"name": "r²SCAN", "program": "dft", "known_error": "On oxides and halides in our tests, it missed measured formation enthalpies by 0.07 eV per atom and volumes by 1% on average. Its competing phases and elements may have used any of our builds. Put on one zero, their energies agreed within 0.13 meV per atom in nine of ten, but about one magnetic run in fifty ended in another state."}, "notes": ["A learned potential took the relaxation's first steps, and DFT finished it. No distortion of lower symmetry was looked for, except any that an order of spins or orbitals brings, so the crystal may be unstable against one.", "The hull is built from a list of measured and predicted phases of these elements, in the same method. Most of those were relaxed by a learned potential and then loosely by DFT, which in a few left the potential's cell as it was.", "A label such as O1 counts that element's sites, in the structure's order.", "Our list of phases has no other structure of this formula, so none was compared.", "The gap in r²SCAN is typically 20 to 30% too narrow, by our tests."], "values": {"formation_energy_eV_per_atom": -2.777, "energy_above_hull_meV_per_atom": 0, "cohesive_energy_eV_per_atom": 6.3, "band_gap_eV": 4.87, "gap_is_direct": false, "least_direct_gap_eV": 4.88, "density_g_per_cm3": 5.15, "volume_Å3_per_atom": 12.2, "magnetic_order": "none", "dimensions_of_bonding": 3, "is_polar": true, "nearest_neighbours_Å": {"B–O": 1.45, "Ge–O": 1.72, "La–O": 2.41}, "neighbours": {"La": "9 O at 2.41 to 2.73 Å [1 more O at 3.50 Å]", "Ge": "4 O (2 at 1.72 and 2 at 1.78 Å) [GeO₄ tetrahedron, angles 98 to 122°]", "B": "4 O at 1.45 to 1.51 Å", "O1": "2 B at 1.45 and 1.46 Å (131° apart) and 1 La at 2.64 Å", "O2 and O5": "1 Ge at 1.72 Å and 2 La at 2.41 to 2.57 Å", "O3 and O4": "1 B at 1.50 to 1.51 Å, 1 Ge at 1.78 Å (B–O–Ge 122 to 123°) and 2 La at 2.64 to 2.73 Å"}, "shortest_distances_of_other_pairs_Å": {"La–Ge": 3.43}, "lowest_mixture_of_other_formulas": [{"formula": "La2GeB2O8", "space_group": "Pbcn", "share_of_atoms": 0.812, "formation_energy_eV_per_atom": -2.992, "structure_is_by_analogy": true}, {"formula": "GeO2", "space_group": "P4_2/mnm", "share_of_atoms": 0.188, "formation_energy_eV_per_atom": -1.818, "structure_is_from": "the Materials Project"}], "energy_above_that_mixture_meV_per_atom": -5}, "measured": ["Measured at an unlisted temperature: a = 7.020 Å and c = 6.879 Å (Izvestiya Akademii Nauk SSSR, Neorganicheskie Materialy 26, 1105, 1990; COD 1511171). The relaxed volume is 0.3% smaller. In the measured cell, the relaxed fractional coordinates put every atom within 0.05 Å of its measured place.", "Measured: volume 12.23 Å³/atom (diffraction)."], "structure": {"cell": {"a": 7.016, "c": 6.866}, "sites": [["La", "3a", 0.0017, 0.412, 0], ["Ge", "3a", 0.4207, 0.006, 0.167], ["B", "3a", 0.0144, 0.8992, 0.9736], ["O", "3a", 0.0137, 0.0571, 0.11], ["O", "3a", 0.1394, 0.6126, 0.6728], ["O", "3a", 0.1549, 0.3479, 0.3452], ["O", "3a", 0.3266, 0.1419, 0.3257], ["O", "3a", 0.5478, 0.3897, 0.6564]], "relaxed_in": "r²SCAN", "before_relaxation": {"source": "a measured one from the Crystallography Open Database", "space_group": "P3_1", "cell": {"a": 7.02, "c": 6.879}, "sites": [["La", "3a", 0.0007, 0.4114, 0], ["Ge", "3a", 0.42, 0.0033, 0.1679], ["B", "3a", 0.0096, 0.8953, 0.9794], ["O", "3a", 0.0131, 0.0567, 0.114], ["O", "3a", 0.144, 0.6125, 0.6742], ["O", "3a", 0.1538, 0.3438, 0.3449], ["O", "3a", 0.332, 0.145, 0.3245], ["O", "3a", 0.5432, 0.3899, 0.6559]]}}, "notes_on_the_results": {"notes": ["Through its 9 O, La shares edges with 4 La, 2 Ge and 2 B, and corners with 4 Ge and 2 B. Through its 4 O, Ge shares edges with 2 La, and corners with 4 La and 2 B. Through its 4 O, B shares edges with 2 La, and corners with 2 La, 2 Ge and 2 B (B–O–B 131°).", "The formation energy is relative to double hcp La, diamond Ge, α-rhombohedral B and O₂ molecules.", "The relaxed crystal is itself among the listed phases, one from the Materials Project, and the Materials Project or the COD lists a sample in its space group.", "No moments survive from a start with parallel spins.", "The band gap is indirect, from a point near k = (0.33, 0.33, 0.01) to Γ. The least direct gap lies at Γ. Here k is in the reciprocal axes of the conventional cell."]}, "run_times": {"relaxation_and_ground_state": ["r²SCAN single point, 2 runs (24 atoms): 11 s (4×4×4 k-mesh, spin-polarised) and 11 s (150 k-points) on 16 vCPUs (AMD EPYC).", "r²SCAN relaxation (24 atoms, 4×4×4 k-mesh, 5 steps): 13 s on 16 vCPUs (AMD EPYC).", "r²SCAN single point with band energies, 2 runs (24 atoms, 4×4×4 k-mesh): 13 s (bands at 33 k-points) and 14 s (bands at 49 k-points) on 16 vCPUs (AMD EPYC).", "Together these used 17 vCPU-minutes."]}}